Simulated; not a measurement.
{"material": "amorphous SiO₂/largely crystalline HfO₂ with an oxide layer of 75% Mo and 25% Ba", "family": "dipole layers between amorphous silica and largely crystalline hafnia", "design": {"dopant": "Mo", "codopant": "Ba", "share": 25}, "added_cations_1e14_per_cm2": {"Ba": 1.81, "Mo": 5.44}, "method": "Learned potentials made this structure. NEP89 quenched the two films, and PET-MAD relaxed them, and then, with every mass set to 25 u, melted the middle of the stack at 5000 K, held it at 3200 K for 4.5 ps, cooled it to 1400 K in 9 ps and then to 100 K, and relaxed it. r²SCAN at 500 eV (PAW, Γ point, dipole correction) then relaxed it for up to 12 steps, towards 0.12 eV/Å. Atoms tagged 0 stayed where the potentials put them, and those tagged 2 moved as one body. The undoped stacks' and crystalline oxides' values were calculated beforehand in the DFT code, with the same PAW files. A threshold shift is the vacuum step of a blank, which is the same stack with a layer of HfO₂, less this stack's.", "check_against_measurements": "This method missed its check: for six elements, differences between mean shifts were 0.32 V off, where 0.25 was allowed and predicting no change gives 0.44. That supports a large change's direction, and not its size. The other quantities are unchecked. No measured shift was compared for Ba. No measured shift was compared for Mo.", "limits": "There is no silicon channel, gate metal or fixed charge, and the layer was put at the interface by hand. The potentials have no explicit long-range electrostatics. PET-MAD's energies favour large dipoles more than r²SCAN's do, so it probably exaggerates differences between layers. The slab's free faces can set its gap. The melt's height is fixed by an assumed volume for each oxide, which the added thickness mostly repeats.", "note": "This is one small glass. Its step scatters from glass to glass by 0.6 to 1.2 V, depending on the layer, so only the mean of many is a prediction. A state's shares are as the DFT code divides it among the atoms, and another division would give other shares.", "zero_of_the_shifts": "The blank only adds HfO₂ to HfO₂, which should shift nothing, yet its vacuum step lies 0.26 ± 0.05 V from that of the stack with no layer, for an unknown cause. So the zero of these shifts is unsure by about that much, and those from the blank were mostly more negative than the measured ones.", "threshold_shift_of_all_cells_V": {"mean": -0.727, "standard_error": 0.089, "cells": 125, "mean_from_the_stack_with_no_layer": -0.458}, "r2SCAN": {"vacuum_step_hafnia_less_silica_eV": -2.336, "slab_gap_eV": 2.347, "highest_filled_state_shares": {"Si": 0.04, "O": 0.95, "Hf": 0.0, "Mo": 0.0, "Ba": 0.0}, "lowest_empty_state_shares": {"Si": 0.0, "O": 0.38, "Hf": 0.04, "Mo": 0.58, "Ba": 0.0}, "threshold_shift_V": 0.964, "largest_force_left_eV_per_angstrom": 0.108, "dopants": {"Ba": {"effective_coordination_number": 6.29, "oxygen_bond_angstrom": 2.754, "share_of_its_oxygens_on_Si": 0.14, "share_of_its_oxygens_on_Hf": 0.36}, "Mo": {"effective_coordination_number": 4.19, "oxygen_bond_angstrom": 1.809, "share_of_its_oxygens_on_Si": 0.11, "share_of_its_oxygens_on_Hf": 0.52}}, "Si_O_Si_bridges": 47, "oxygens_on_one_Si": 3, "O_O_bonds": 0}, "structure_from_the_learned_potentials": {"cell_angstrom": [10.5, 10.5, 30.0], "elements": "Si Si Si O Si O Si O O O O Si Si Si Si O O Si O Si Si O O Si O Si O O Si O O Si O Si O Si Si O Si Si Si O O O O O O O O Si O O O O Si O O O O O O O O O O O O O O O O O O Hf Hf O O O O O O O O O Hf O O O O O O O O Hf O O O Hf O Hf O O Hf O Hf Hf Hf O O O Hf O O Hf Hf O O Hf O O Hf Hf O O O Hf Hf O O Hf Hf O Hf O O O O Hf Hf O O Hf O O Mo O Mo O O O Ba O O Mo O O Mo Ba O O O O Mo O O O O O O Mo O O", "tags": "1011110001110111010111011010011010000100011100000101010010010000010101112111121121112221222121112212112211222222221122221121211112112121121212211111111111111111111111111111", "positions_angstrom": [[2.861, 6.431, 11.129], [4.583, 10.281, 5.939], [5.579, 5.782, 10.884], [10.398, 0.204, 15.992], [8.038, 9.324, 13.172], [8.181, 4.059, 9.919], [7.96, 3.932, 8.325], [3.571, 0.845, 5.181], [2.392, 4.998, 7.443], [2.397, 2.881, 9.99], [5.807, 6.657, 9.53], [8.37, 6.562, 11.73], [2.43, 1.911, 5.698], [2.635, 1.445, 10.946], [5.207, 2.605, 10.306], [3.065, 0.566, 9.59], [4.439, 0.126, 7.542], [1.622, 3.644, 11.198], [9.932, 1.533, 7.197], [9.133, 3.845, 11.215], [7.994, 1.202, 11.015], [4.344, 6.365, 11.743], [4.771, 2.489, 8.72], [1.206, 9.107, 11.391], [5.379, 4.18, 10.662], [3.667, 1.329, 8.344], [3.117, 6.353, 9.532], [2.744, 3.464, 5.27], [8.448, 7.494, 6.496], [8.534, 7.858, 12.68], [1.949, 0.423, 14.276], [3.612, 7.319, 6.226], [2.045, 5.136, 11.655], [7.721, 10.218, 5.758], [0.664, 5.128, 5.577], [2.115, 6.365, 8.275], [6.062, 6.389, 7.965], [8.698, 2.41, 11.872], [2.249, 4.91, 5.818], [8.604, 1.15, 8.051], [9.87, 1.815, 5.594], [4.25, 1.82, 11.427], [0.229, 8.815, 10.09], [6.691, 9.102, 14.104], [9.361, 3.34, 5.256], [0.924, 1.578, 5.129], [7.606, 2.42, 7.866], [9.434, 7.773, 7.774], [8.337, 8.736, 5.456], [10.038, 7.558, 9.268], [4.711, 6.505, 7.104], [6.567, 1.765, 10.55], [7.852, 10.403, 7.37], [7.791, 10.362, 11.927], [9.651, 4.77, 6.0], [9.295, 4.494, 7.572], [0.669, 6.437, 8.992], [6.132, 10.405, 5.412], [3.072, 6.178, 5.17], [9.103, 5.166, 12.178], [4.128, 8.732, 5.64], [7.008, 7.414, 7.19], [8.808, 6.131, 5.666], [6.715, 4.896, 7.954], [2.352, 7.602, 7.236], [8.877, 6.967, 10.238], [8.712, 0.802, 5.014], [2.19, 7.83, 11.516], [2.51, 1.845, 7.325], [8.845, 0.885, 9.645], [6.833, 6.129, 11.807], [0.112, 3.727, 10.667], [8.626, 1.701, 24.912], [3.265, 7.076, 20.752], [8.377, 10.432, 20.816], [3.626, 2.56, 16.235], [1.912, 1.686, 21.226], [8.595, 3.452, 22.958], [9.706, 2.933, 15.445], [9.877, 10.403, 19.441], [0.941, 8.687, 24.986], [4.542, 8.711, 21.259], [7.197, 1.694, 21.02], [9.78, 5.166, 21.296], [4.75, 5.189, 23.442], [8.629, 8.694, 24.922], [8.593, 10.441, 22.966], [1.526, 6.506, 20.038], [5.87, 3.443, 23.146], [3.38, 1.694, 24.924], [8.598, 6.952, 22.957], [4.777, 7.821, 15.575], [0.625, 6.946, 23.157], [3.212, 3.34, 20.851], [1.923, 0.408, 19.103], [9.537, 6.972, 19.278], [3.381, 8.685, 24.912], [7.339, 6.943, 24.538], [1.309, 8.246, 17.905], [10.006, 5.198, 23.444], [6.671, 3.298, 19.264], [7.186, 8.498, 20.636], [7.334, 3.447, 24.538], [3.346, 6.923, 22.964], [8.347, 6.894, 20.925], [3.065, 0.025, 20.866], [10.006, 8.692, 23.455], [3.34, 10.446, 22.968], [3.341, 3.434, 22.958], [3.379, 5.18, 24.918], [10.006, 1.695, 23.45], [0.939, 1.696, 24.981], [0.936, 5.195, 24.976], [7.337, 10.445, 24.546], [2.954, 7.983, 16.913], [0.059, 4.874, 17.331], [0.618, 3.445, 23.16], [2.09, 10.441, 24.556], [6.19, 8.69, 24.97], [0.619, 10.442, 23.172], [8.173, 3.505, 20.866], [3.311, 1.117, 17.701], [6.185, 5.194, 24.968], [1.909, 0.04, 11.522], [8.626, 5.202, 24.909], [0.176, 5.183, 19.44], [0.482, 1.787, 19.712], [3.987, 2.623, 19.131], [4.583, 1.702, 21.286], [2.089, 6.937, 24.549], [5.634, 8.869, 19.381], [9.663, 8.672, 21.356], [4.749, 1.694, 23.448], [1.964, 8.837, 20.897], [6.187, 1.7, 24.971], [9.701, 1.67, 21.311], [4.377, 0.004, 19.302], [4.757, 8.689, 23.446], [0.429, 8.59, 19.59], [5.865, 10.444, 23.162], [7.244, 5.288, 20.796], [2.09, 3.441, 24.547], [5.871, 6.939, 23.148], [4.027, 5.204, 21.156], [8.477, 0.692, 15.952], [3.504, 9.95, 16.715], [3.879, 4.418, 15.898], [1.897, 2.417, 12.237], [7.364, 6.696, 15.527], [4.484, 4.367, 14.298], [7.697, 4.152, 16.911], [1.546, 8.437, 15.303], [0.423, 9.076, 12.836], [0.701, 9.791, 14.551], [1.538, 3.714, 19.794], [5.275, 4.656, 16.905], [5.802, 1.746, 19.437], [4.556, 1.288, 14.025], [7.615, 9.71, 16.427], [7.324, 1.575, 14.964], [5.61, 1.475, 17.694], [2.985, 5.952, 16.419], [0.601, 3.456, 16.335], [1.778, 3.989, 15.193], [9.486, 3.406, 19.332], [8.523, 1.611, 17.417], [9.109, 10.026, 14.18], [3.958, 7.66, 18.881], [6.863, 0.064, 19.354], [6.482, 8.127, 15.841], [6.37, 8.032, 17.693], [1.245, 2.213, 17.503]]}, "structure_after_r2SCAN": {"cell_angstrom": [10.5, 10.5, 30.0], "elements": "Si Si Si O Si O Si O O O O Si Si Si Si O O Si O Si Si O O Si O Si O O Si O O Si O Si O Si Si O Si Si Si O O O O O O O O Si O O O O Si O O O O O O O O O O O O O O O O O O Hf Hf O O O O O O O O O Hf O O O O O O O O Hf O O O Hf O Hf O O Hf O Hf Hf Hf O O O Hf O O Hf Hf O O Hf O O Hf Hf O O O Hf Hf O O Hf Hf O Hf O O O O Hf Hf O O Hf O O Mo O Mo O O O Ba O O Mo O O Mo Ba O O O O Mo O O O O O O Mo O O", "tags": "1011110001110111010111011010011010000100011100000101010010010000010101112111121121112221222121112212112211222222221122221121211112112121121212211111111111111111111111111111", "positions_angstrom": [[2.824, 6.528, 11.127], [4.583, 10.281, 5.939], [5.53, 5.816, 10.876], [10.202, 0.355, 15.906], [7.892, 9.297, 13.129], [8.194, 4.045, 9.924], [7.96, 3.932, 8.325], [3.571, 0.845, 5.181], [2.392, 4.998, 7.443], [2.293, 2.912, 10.006], [5.787, 6.673, 9.523], [8.328, 6.548, 11.739], [2.43, 1.911, 5.698], [2.619, 1.504, 10.911], [5.211, 2.633, 10.286], [3.066, 0.585, 9.597], [4.439, 0.126, 7.542], [1.611, 3.706, 11.255], [9.932, 1.533, 7.197], [9.062, 3.81, 11.272], [7.94, 1.169, 10.997], [4.305, 6.417, 11.744], [4.771, 2.489, 8.72], [1.133, 9.195, 11.333], [5.343, 4.204, 10.677], [3.667, 1.329, 8.344], [3.105, 6.41, 9.539], [2.744, 3.464, 5.27], [8.448, 7.494, 6.496], [8.467, 7.837, 12.71], [1.719, 0.524, 14.192], [3.612, 7.319, 6.226], [1.988, 5.233, 11.633], [7.721, 10.218, 5.758], [0.664, 5.128, 5.577], [2.115, 6.365, 8.275], [6.062, 6.389, 7.965], [8.604, 2.368, 11.903], [2.249, 4.91, 5.818], [8.604, 1.15, 8.051], [9.87, 1.815, 5.594], [4.234, 1.858, 11.379], [0.203, 8.841, 10.025], [6.554, 9.042, 14.057], [9.361, 3.34, 5.256], [0.924, 1.578, 5.129], [7.606, 2.42, 7.866], [9.434, 7.773, 7.774], [8.337, 8.736, 5.456], [10.028, 7.541, 9.26], [4.711, 6.505, 7.104], [6.548, 1.774, 10.505], [7.852, 10.403, 7.37], [7.686, 10.305, 11.858], [9.651, 4.77, 6.0], [9.295, 4.494, 7.572], [0.666, 6.426, 8.995], [6.132, 10.405, 5.412], [3.072, 6.178, 5.17], [9.0, 5.135, 12.233], [4.128, 8.732, 5.64], [7.008, 7.414, 7.19], [8.808, 6.131, 5.666], [6.715, 4.896, 7.954], [2.352, 7.602, 7.236], [8.9, 6.946, 10.27], [8.712, 0.802, 5.014], [2.168, 7.95, 11.513], [2.51, 1.845, 7.325], [8.832, 0.882, 9.65], [6.785, 6.147, 11.798], [0.073, 3.676, 10.85], [8.091, 1.946, 24.839], [2.758, 7.318, 20.675], [7.906, 10.656, 20.747], [3.239, 2.822, 16.256], [1.41, 1.934, 21.149], [8.061, 3.697, 22.884], [9.398, 3.147, 15.291], [9.415, 10.623, 19.401], [0.407, 8.932, 24.912], [4.027, 8.965, 21.2], [6.687, 1.938, 20.969], [9.276, 5.403, 21.208], [4.216, 5.434, 23.369], [8.095, 8.938, 24.848], [8.058, 10.685, 22.892], [1.02, 6.749, 19.95], [5.336, 3.688, 23.072], [2.846, 1.939, 24.851], [8.064, 7.196, 22.883], [4.412, 8.063, 15.508], [0.091, 7.19, 23.083], [2.714, 3.583, 20.766], [1.452, 0.665, 19.031], [9.041, 7.204, 19.191], [2.847, 8.929, 24.839], [6.805, 7.187, 24.465], [0.892, 8.506, 17.831], [9.471, 5.442, 23.37], [6.236, 3.54, 19.189], [6.687, 8.73, 20.59], [6.8, 3.692, 24.465], [2.812, 7.168, 22.891], [7.851, 7.123, 20.844], [2.571, 0.261, 20.788], [9.471, 8.937, 23.382], [2.806, 10.691, 22.894], [2.807, 3.678, 22.885], [2.845, 5.425, 24.845], [9.472, 1.94, 23.377], [0.404, 1.94, 24.907], [0.402, 5.44, 24.903], [6.803, 10.689, 24.473], [2.57, 8.233, 16.884], [-0.397, 5.103, 17.238], [0.084, 3.69, 23.086], [1.556, 10.686, 24.482], [5.656, 8.935, 24.896], [0.085, 10.687, 23.099], [7.689, 3.757, 20.787], [2.853, 1.36, 17.658], [5.65, 5.438, 24.894], [1.759, 0.176, 11.459], [8.092, 5.446, 24.836], [-0.33, 5.417, 19.324], [-0.008, 2.029, 19.625], [3.538, 2.862, 19.076], [4.086, 1.946, 21.227], [1.555, 7.182, 24.476], [5.164, 9.129, 19.324], [9.165, 8.898, 21.285], [4.215, 1.939, 23.375], [1.465, 9.078, 20.81], [5.653, 1.945, 24.898], [9.196, 1.916, 21.23], [3.922, 0.272, 19.252], [4.223, 8.933, 23.372], [-0.05, 8.786, 19.491], [5.33, 10.689, 23.088], [6.731, 5.525, 20.789], [1.555, 3.686, 24.474], [5.337, 7.184, 23.074], [3.515, 5.446, 21.101], [8.273, 0.69, 15.927], [3.102, 10.187, 16.71], [3.546, 4.677, 16.044], [2.038, 2.542, 12.321], [6.865, 6.69, 15.655], [4.39, 4.594, 14.537], [7.111, 3.967, 16.594], [1.261, 8.526, 15.22], [0.26, 9.191, 12.724], [0.471, 9.896, 14.452], [1.054, 3.972, 19.711], [4.8, 4.875, 17.21], [5.36, 2.002, 19.403], [4.084, 1.774, 13.965], [7.486, 9.677, 16.404], [7.105, 1.587, 14.971], [5.218, 1.74, 17.65], [2.607, 6.195, 16.468], [0.219, 3.726, 16.238], [1.463, 4.256, 15.158], [9.003, 3.638, 19.25], [8.336, 1.671, 17.36], [8.919, 10.067, 14.132], [3.499, 7.898, 18.843], [6.404, 0.312, 19.304], [6.13, 8.226, 15.794], [5.897, 8.331, 17.647], [0.837, 2.484, 17.42]]}, "run_times": ["melt and quench of 2 cells with the learned potential PET-MAD, 64 runs (172 atoms): 2,215 to 5,011 s each on 4 vCPUs (AMD EPYC, Intel Xeon).", "r²SCAN relaxation, 128 runs (172 atoms): 112 to 2,247 s each on 16 vCPUs (AMD EPYC, Intel Xeon).", "HSE06 single point, 4 runs (172 atoms): 556 to 752 s each on 16 vCPUs (AMD EPYC, Intel Xeon)."]}